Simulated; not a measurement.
{"formula": "ZrGa3", "space_group": "I4/mmm", "property": "vacancy", "of": {"defect": "Zr vacancy", "charge": 0}, "method": {"name": "r²SCAN supercell, relaxed in a fixed cell", "program": "dft", "known_error": "In 25 pure metals the vacancy's energy was 0.3 eV from the measured one on average and up to 1.1 eV off; no alloy or metallic compound was checked, and of magnetic compounds only two oxides, whose O vacancies were 0.3 and 0.9 eV too high."}, "notes": ["It is in a supercell of 72 atoms that repeats every 11.9 Å.", "In the compound the chemical potential of Zr is at most its element's, and wherever it is lower, the vacancy costs less by as much."], "caution": "Some of these results are doubtful; see the notes after them.", "structure": {"cell": {"a": 3.951, "c": 17.465}, "sites": [["Zr", "4e", 0, 0, 0.1184], ["Ga", "4c", 0, 0.5, 0], ["Ga", "4d", 0, 0.5, 0.25], ["Ga", "4e", 0, 0, 0.3767]], "relaxed_in": "r²SCAN", "starting_structure": "a calculated one from the Materials Project"}, "values": {"formation_energy_with_its_atom_put_in_its_element_eV": 2.46, "the_same_with_no_atom_moved_eV": 2.99, "element_as": "ω-Zr (space group P6/mmm, lower in r²SCAN than its usual form)", "change_of_net_moment_muB": 0.0}, "ground_state": {"method": "r²SCAN", "program": "dft", "energy_above_hull_meV_per_atom": 0, "magnetic_order": "none"}, "notes_on_the_results": {"notes": ["The energy with no atom moved is rough, since it adds the gain by relaxing as found on the relaxation's coarser k-points.", "Relaxing moves the nearest atoms: 12 Ga by 0.03 to 0.20 Å inwards.", "The final run's finer k-points raised the vacancy's energy by 0.19 eV, which is included. A learned potential (PET-OMat) gave DFT its first guess, and found no other low minimum by pushing the atoms around this vacancy."]}, "run_times": {"this_property": ["The learned potential PET-OMat, relaxations of a supercell with a vacancy (71 atoms, 1 defect position): 32 s on 16 vCPUs (AMD EPYC).", "r²SCAN relaxation in a fixed cell, 2 runs (16 k-points): 35 s (72 atoms, 4 steps) and 44 s (71 atoms, 5 steps) on 16 vCPUs (AMD EPYC).", "r²SCAN single point, 4 runs (71 atoms): from 30 s (16 k-points) to 84 s (5×5×5 k-mesh) on 16 vCPUs (AMD EPYC), summing to 3.5 min.", "r²SCAN single point, 2 runs (8 atoms): 8 s (144 k-points) and 18 s (1,125 k-points) on 4 vCPUs (AMD EPYC).", "Together these used 87 vCPU-minutes.", "Its runs, timed or not, include those on the perfect crystal, but not any shared ones behind its element's energy."]}}